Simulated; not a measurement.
{"formula": "Li3FeN2", "space_group": "Ibam", "property": "Bader charges", "method": {"name": "r²SCAN, with Bader's analysis of the density", "program": "our DFT code", "known_error": "In our tests on over 100 crystals, our DFT code's and VASP's mean charges of an element differed by 0.01 e in the median, and by about 0.3 e at most, in perchlorates, where our DFT code's match a calculation with all the electrons."}, "notes": ["A Bader charge is not an oxidation state: in a salt it's usually smaller, and in an alloy it also counts how the atoms share the space.", "Our own script averages the atoms' charges, and gives any maximum of the density on a bond between two like atoms of a non-metal or metalloid to those atoms.", "The remaining notes are on the crystal's structure and ground state.", "r²SCAN can choose the wrong magnetic order, or give one to a crystal that really has none."], "caution": "The crystal's structure or ground state is in some doubt; see the notes after the results.", "structure": {"cell": {"a": 4.828, "b": 9.579, "c": 4.758}, "sites": [["Li", "4a", 0, 0, 0.25], ["Li", "8g", 0, 0.2409, 0.25], ["Fe", "4b", 0.5, 0, 0.25], ["N", "8j", 0.2253, 0.3851, 0]], "relaxed_in": "r²SCAN", "starting_structure": "a calculated one from the Materials Project"}, "values": {"mean_charges_e": {"Li": 0.86, "Fe": 1.14, "N": -1.86}, "mean_basin_volumes_Å3": {"Li": 3.0, "Fe": 10.1, "N": 17.9}}, "ground_state": {"method": "r²SCAN", "program": "our DFT code", "energy_above_hull_meV_per_atom": 0, "magnetic_order": "antiferromagnetic"}, "notes_on_the_results": {"notes": ["The remaining notes are on the crystal's structure and ground state.", "The crystal's relaxation began in space group C2/m with 12 atoms in the primitive cell, and ended within 0.03 Å of the higher symmetry of space group Ibam.", "Without a U, the gap in r²SCAN of a compound with moments on an open d shell can be several times too narrow."]}, "run_times": {"this_property": ["Our DFT code, r²SCAN single point with Bader charges (24 atoms, 192 k-points, spin-polarised): 20 s on 16 vCPUs (AMD EPYC)."]}}